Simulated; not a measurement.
{"formula": "La3CdFe4O12", "space_group": "Pm", "property": "relaxed structure and formation energy", "method": {"name": "r²SCAN+U (U = 2.5 eV on Fe)", "program": "dft", "known_error": "On oxides and halides with a U in our tests, it missed measured formation enthalpies by 0.03 eV per atom and volumes by 1% on average. Its competing phases and elements may have used any of our builds. Put on one zero, their energies agreed within 0.13 meV per atom in nine of ten, but about one magnetic run in fifty ended in another state."}, "notes": ["A learned potential took the relaxation's first steps, and DFT finished it. No distortion of lower symmetry was looked for, except any that an order of spins or orbitals brings, so the crystal may be unstable against one.", "The hull is built from a list of measured and predicted phases of these elements, in the same method. Most of those were relaxed by a learned potential and then loosely by DFT, which in a few left the potential's cell as it was.", "The energies of the metals with a U, and of O₂, F₂ and Cl₂, each have a shift that is fitted to measured formation enthalpies.", "The states at the Fermi level are averaged over about 0.1 eV.", "A label such as La1 counts that element's sites, in the structure's order.", "The formation energy is relative to double hcp La, hcp Cd, Fe's fitted energy and O₂'s fitted energy.", "Our list of phases has no other structure of this formula, so none was compared.", "The relaxed crystal is itself among the listed phases, one from the Materials Project.", "r²SCAN+U can choose the wrong magnetic order, or give one to a crystal that really has none."], "caution": "Some of these results are doubtful; see the notes after them.", "structure": {"cell": {"a": 5.477, "b": 7.894, "c": 5.476, "beta": 90.9}, "sites": [["La", "1a", 0, 0, 0], ["La", "1a", 0.491, 0, 0.5007], ["La", "1b", 0.5072, 0.5, 0.5517], ["Cd", "1b", 1.0018, 0.5, 0.0456], ["Fe", "2c", 0.4983, 0.2554, 0.0274], ["Fe", "2c", 1.0001, 0.2556, 0.5229], ["O", "1a", 0.5636, 0, 0.0054], ["O", "1a", 0.9378, 0, 0.5551], ["O", "1b", 0.059, 0.5, 0.4686], ["O", "1b", 0.4159, 0.5, 0.0317], ["O", "2c", 0.2214, 0.199, 0.2469], ["O", "2c", 0.2893, 0.2278, 0.7359], ["O", "2c", 0.7036, 0.2672, 0.3217], ["O", "2c", 0.7922, 0.3015, 0.8188]], "relaxed_in": "r²SCAN+U (U = 2.5 eV on Fe)", "before_relaxation": {"source": "a calculated one from the Materials Project", "space_group": "Pm", "cell": {"a": 5.556, "b": 7.917, "c": 5.561, "beta": 90.49}, "sites": [["La", "1a", 0, 0, 0], ["La", "1a", 0.4856, 0, 0.4977], ["La", "1b", 0.5018, 0.5, 0.5581], ["Cd", "1b", 0.9845, 0.5, 0.0561], ["Fe", "2c", 0.4902, 0.2547, 0.0301], ["Fe", "2c", 0.9952, 0.2554, 0.5259], ["O", "1a", 0.5722, 0, 0.0323], ["O", "1a", 0.9171, 0, 0.55], ["O", "1b", 0.0723, 0.5, 0.4894], ["O", "1b", 0.3944, 0.5, 0.0149], ["O", "2c", 0.2186, 0.1968, 0.2536], ["O", "2c", 0.2767, 0.209, 0.7459], ["O", "2c", 0.7032, 0.2835, 0.3186], ["O", "2c", 0.7782, 0.3, 0.816]]}}, "values": {"formation_energy_eV_per_atom": -2.459, "energy_above_hull_meV_per_atom": 23, "band_gap_eV": 0.0, "states_at_fermi_level_per_eV_per_atom": 0.12, "unenhanced_sommerfeld_coefficient_mJ_per_K2_per_mol_of_atoms": 0.29, "density_g_per_cm3": 6.63, "volume_Å3_per_atom": 11.84, "magnetic_order": "antiferromagnetic", "kind_of_order_is_decided_in_this_method": true, "net_moment_μB_per_formula_unit": 0.0, "dimensions_of_bonding": 3, "is_polar": true, "nearest_neighbours_Å": {"Fe–O": 1.95, "Cd–O": 2.27, "La–O": 2.39}, "neighbours": {"La1": "10 O (4 at 2.39 to 2.45 and 6 at 2.81 to 3.09 Å) [2 more O at 3.21 Å]", "La2": "10 O at 2.46 to 3.05 Å [2 more O at 3.37 Å]", "La3": "10 O at 2.48 to 3.06 Å [2 more O at 3.29 Å]", "Cd": "8 O (4 at 2.27 to 2.33 and 4 at 2.88 to 2.90 Å) [4 more O at 3.17 to 3.21 Å]", "Fe1 and Fe2": "6 O at 1.95 to 2.05 Å [FeO₆ octahedron, angles 86 to 95°]", "O1": "2 Fe at 2.05 Å (159° apart) and 3 La (1 at 2.39, 1 at 2.75 and 1 at 2.79 Å)", "O2": "2 Fe at 2.05 Å (158° apart) and 4 La (2 at 2.45 to 2.46 and 2 at 3.05 to 3.06 Å)", "O3": "2 Fe at 1.98 Å (154° apart), 1 Cd at 2.33 Å and 2 La at 2.49 and 3.06 Å", "O4 and O8": "2 Fe at 1.98 to 2.03 Å (152 to 154° apart), 1 Cd at 2.27 to 2.30 Å and 2 La at 2.64 to 2.88 Å", "O5 and O7": "2 Fe at 1.95 to 2.00 Å (151 to 158° apart), 2 La at 2.39 to 2.61 Å and 1 Cd at 2.88 to 2.90 Å", "O6": "2 Fe at 1.96 Å (158° apart) and 3 La (1 at 2.48, 1 at 2.66 and 1 at 2.81 Å)"}, "shortest_distances_of_other_pairs_Å": {"La–Fe": 3.24, "Cd–Fe": 3.25, "La–Cd": 3.8, "La–La": 3.81, "Fe–Fe": 3.83}, "lowest_mixture_of_other_formulas": [{"formula": "LaFeO3", "space_group": "Pnma", "share_of_atoms": 0.75, "formation_energy_eV_per_atom": -2.848, "structure_is_from": "the Materials Project"}, {"formula": "Fe2O3", "space_group": "R-3c", "share_of_atoms": 0.125, "formation_energy_eV_per_atom": -1.703, "structure_is_from": "the Materials Project"}, {"formula": "CdO", "space_group": "Fm-3m", "share_of_atoms": 0.1, "formation_energy_eV_per_atom": -1.331, "structure_is_from": "the Materials Project"}, {"formula": "O2", "share_of_atoms": 0.025}], "energy_above_that_mixture_meV_per_atom": 23}, "notes_on_the_results": {"notes": ["Through its 10 O, La1 shares faces with 2 La and 4 Fe, edges with 2 La, 2 Cd and 4 Fe, and corners with 8 La. Through its 10 O, La2 shares faces with 2 La and 4 Fe, edges with 4 La and 4 Fe, and corners with 4 La and 4 Cd. Through its 10 O, La3 shares faces with 1 Cd and 4 Fe, edges with 2 La, 2 Cd and 4 Fe, and corners with 8 La and 1 Cd. Through its 8 O, Cd shares faces with 1 La and 2 Fe, edges with 4 La and 4 Fe, and corners with 5 La and 2 Fe. Through its 6 O, Fe1 shares faces with 3 La, edges with 3 La and 2 Cd, and corners with 6 Fe (Fe–O–Fe 151 to 159°). Through its 6 O, Fe2 shares faces with 3 La and 1 Cd, edges with 3 La, and corners with 1 Cd and 6 Fe (Fe–O–Fe 151 to 158°).", "Occupations of the d shells' natural orbitals, out of 1 for each spin, with U = 2.5 eV on Fe: Fe1, majority 1.00 × 3, 0.98, 0.93 and minority 0.30, 0.27, 0.12, 0.10 × 2; Fe2, majority 1.00 × 3, 0.98, 0.93 and minority 0.29, 0.27, 0.11 × 2, 0.10.", "The electrons with a U may settle in several states, and this is the lowest that a search found in this cell.", "Its Fermi level lies about 0.4 eV below a gap of about 1.5 eV, with 2 holes between them for every 40 atoms. A functional without exact exchange, or a high symmetry, can spread out a carrier that the real crystal traps.", "The crystal comes out as a metal with its U, which suits insulators: a U favours moments, and an order of charges or orbitals that would open a gap can be missed."]}, "run_times": {"relaxation_and_ground_state": ["The learned potential PET-OMat, first guess at the structure, which DFT may not use (20 atoms): 8 s on 4 vCPUs (AMD EPYC).", "r²SCAN+U single point, 4 runs (20 atoms): from 46 s (36 k-points, spin-polarised) to 75 s (108 k-points, light settings) on 4 vCPUs (Intel Xeon), summing to 4.0 min.", "r²SCAN+U single point, 44 runs (spin-polarised): from 17 s (40 atoms, 16 k-points, light settings) to 3.5 min (20 atoms, 392 k-points) on 16 vCPUs (Intel Xeon), summing to 41 min.", "r²SCAN+U search for the lowest filling of the orbitals, 2 runs (spin-polarised, light settings): 51 s (40 atoms, 8 k-points) and 1.8 min (20 atoms, 12 k-points) on 4 vCPUs (Intel Xeon).", "r²SCAN+U relaxation, 5 runs (spin-polarised): from 74 s (20 atoms, 150 k-points, 5 steps) to 4.3 min (20 atoms, 150 k-points, 7 steps) on 16 vCPUs (Intel Xeon), summing to 12 min.", "r²SCAN+U single point with band energies (40 atoms, 200 k-points, bands at 134 k-points, spin-polarised): 3.4 min on 16 vCPUs (Intel Xeon).", "Together these used 15 vCPU-hours."]}}